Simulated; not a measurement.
{"formula": "CrPd15Sb4", "space_group": "P4/mmm", "property": "Bader charges", "method": {"name": "r²SCAN, with Bader's analysis of the density", "program": "our DFT code", "known_error": "In our tests on over 100 crystals, our DFT code's and VASP's mean charges of an element differed by 0.01 e in the median, and by about 0.3 e at most, in perchlorates, where our DFT code's match a calculation with all the electrons."}, "notes": ["Sites are numbered by element in the order of the structure's list, and are given only where an element's atoms differ by 0.05 e or more.", "A Bader charge is not an oxidation state: in a salt it's usually smaller, and in an alloy it also counts how the atoms share the space.", "Our own script averages the atoms' charges, and gives any maximum of the density on a bond between two like atoms of a non-metal or metalloid to those atoms.", "Electrons between the atoms, as in an electride, count as an atom's unless the density has a maximum there.", "The values leave out spin–orbit coupling.", "The remaining notes are on the crystal's structure and ground state.", "r²SCAN puts the magnetic metals Cr, Fe and Co too low in energy beside many of their compounds, so one that has been made can seem unstable, most of all where that element is among its competing phases.", "r²SCAN can give a metal moments that are too large, or that the real one lacks, and can choose the wrong order."], "structure": {"cell": {"a": 4.003, "c": 19.956}, "sites": [["Cr", "1a", 0, 0, 0], ["Pd", "1c", 0.5, 0.5, 0], ["Pd", "2e", 0, 0.5, 0.5], ["Pd", "2h", 0.5, 0.5, 0.2006], ["Pd", "2h", 0.5, 0.5, 0.4004], ["Pd", "4i", 0, 0.5, 0.0966], ["Pd", "4i", 0, 0.5, 0.2991], ["Sb", "2g", 0, 0, 0.1902], ["Sb", "2g", 0, 0, 0.3971]], "relaxed_in": "r²SCAN", "starting_structure": "a calculated one from the Alexandria database"}, "values": {"mean_charges_e": {"Cr": 0.95, "Pd": -0.24, "Sb": 0.65}, "charges_of_unlike_sites_e": {"Pd1": -0.34, "Pd2": -0.2, "Pd3": -0.21, "Pd4": -0.21, "Pd5": -0.3, "Pd6": -0.19}, "mean_basin_volumes_Å3": {"Cr": 11.3, "Pd": 16.0, "Sb": 17.1}}, "ground_state": {"method": "r²SCAN", "program": "our DFT code", "energy_above_hull_meV_per_atom": 45, "magnetic_order": "antiferromagnetic"}, "run_times": {"this_property": ["Our DFT code, r²SCAN single point with Bader charges (40 atoms, 196 k-points, spin-polarised): 2.2 min on 16 vCPUs (AMD EPYC)."]}}